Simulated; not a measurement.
{"formula": "NaBiSn2S4", "space_group": "Fmm2", "property": "Mössbauer parameters", "of": {"nucleus": "119Sn"}, "method": {"name": "r²SCAN", "program": "dft", "known_error": "These runs use's own PAW data, which differ from the ground state's."}, "notes": ["The parameters are for atoms at rest. Velocities are for the γ ray of 23.87 keV. The splitting has the sign of eQVzz, for the excited level's tabulated quadrupole moment Q of −132 mb (Stone, IAEA, INDC(NDS)-0833, 2021).", "The isomer shift is against CaSnO₃ or SnO₂, from the density at the nucleus by a straight line that is fitted to the measured shifts of 27 sites. How well it ranks similar crystals hasn't been tested.", "Spin–orbit coupling is left out, which can move the gradients at and beside Bi and Sn. In our tests it moved some heavy elements' by next to nothing, and Bi's in Bi₂Se₃ by over half."], "caution": "The crystal's structure or ground state is in some doubt; see the notes after the results.", "structure": {"cell": {"a": 8.14, "b": 11.645, "c": 8.323}, "sites": [["Na", "4a", 0, 0, 0], ["Bi", "4a", 0, 0, 0.4775], ["Sn", "8b", 0.25, 0.25, 0.2456], ["S", "8c", 0, 0.2419, 0.5262], ["S", "8d", 0.2382, 0, 0.2627]], "relaxed_in": "r²SCAN", "starting_structure": "a calculated one from the Alexandria database"}, "values": {"sites": {"Sn": {"isomer_shift_mm_per_s": 3.76, "quadrupole_splitting_mm_per_s": -0.26, "Vzz_1e21_V_per_m2": 2.96, "asymmetry": 0.69, "Vzz_axis": "along b (towards a neighbouring S)"}}}, "ground_state": {"method": "r²SCAN", "program": "dft", "energy_above_hull_meV_per_atom": 56, "magnetic_order": "none"}, "notes_on_the_results": {"notes": ["By Löwdin's projections in the DFT code, Sn's valence shell holds 1.87 s and 1.70 p electrons, of which the p orbital along the axis of Vzz holds 0.56 electrons, and the two across it 0.57 each on average. These counts move charge from anions to cations, so they compare only between sites with like neighbours, and to about 0.03 electron. In our tests an imbalance of under 0.2 electron followed the gradient poorly. In a few test crystals an s electron was worth about +3.6 mm/s of shift, and a p electron −0.4.", "The remaining notes are on the crystal's structure and ground state.", "The ground state's bands, in r²SCAN, touch or overlap only slightly, and that functional can close a real gap.", "Spin–orbit coupling takes the ground state's density of states at the Fermi level from 0.02 to 0.06 per eV per atom."]}, "run_times": {"this_property": ["r²SCAN single point with electric field gradients (8 atoms, 2,025 k-points): 87 s on 4 vCPUs (Intel Xeon).", "r²SCAN single point with electric field gradients on a coarser k-mesh as a check (8 atoms, 972 k-points): 63 s on 4 vCPUs (Intel Xeon).", "r²SCAN single point (8 atoms, 200 k-points): 25 s on 4 vCPUs (Intel Xeon).", "Together these used 12 vCPU-minutes."]}}